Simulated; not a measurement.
{"film": "amorphous In–Hf–Zn oxide (In:Hf:Zn = 3:1:2)", "defect": "an oxygen vacancy", "series": "Oxygen vacancies in amorphous In–Hf–Zn oxide (In:Hf:Zn = 3:1:2), from site to site", "method": "Plane-wave PAW DFT in our DFT code, at the one k-point (¼, ¼, ¼) and at the film's own fixed lattice. r²SCAN found the structures, with the middle of a smooth cutoff at 330 eV in the searches and then at 540 eV. HSE06, DD-PBE0 and HISS are single points at those structures, at 510 eV. DD-PBE0 has 1/ε∞ = 0.251 of exact exchange, by the film's calculated ε∞, and HISS is a double range-separated hybrid. An even number of electrons was relaxed without spin, and then tested for a lower magnetic state in r²SCAN, but in the hybrids only at saddles with a narrow gap. \"HSE06, relaxed\" is no single point, but has each structure converged again in HSE06. At each charge DFT relaxed starting structures about the site, and for a full shell that stayed there a learned potential proposed more. The lowest form at the site was taken, which needn't be the lowest in the cell. Where hops were searched, it then settled, step by step, into any lower minimum that it reaches with its electrons kept, either over less than 0.2 eV or, if that minimum is no hop away, by a way no higher than its lowest hop. Values are for the settled form unless they say otherwise. A vacancy lies at that O site of the perfect film which is left over when all O are matched to those by the least movement, so it can move while trapped electrons stay on some of the same metals. An ionised one often settles at another site, and its main level then includes that move. Annealing, which wasn't done, would let an ionised one find lower sites and the glass close up further about it, and so raise its levels. Where no other start held two electrons, some moved metals or an O by 1 to 3 Å to make room for them, and how fast such a form arises is unknown. A formation energy has the Fermi level at the conduction edge, counts O from ½O₂ and H from ½H₂ at rest, and has Kumagai and Oba's correction for a charge's images. A level (q/q′) is the Fermi level at which those charges tie. Levels are counted from the same method's conduction edge in the perfect cell, with its atoms at rest, so a negative one is in the gap and a positive one in the band. That edge is at Γ, from a 2×2×2 mesh. Electrons that spread over more than a quarter of the atoms are the band's, and give no value. Atoms' shares and charges, lengths and harmonic wavenumbers are r²SCAN's. A free energy adds the ideal gas and three modes for each atom that comes or goes, and no other change in the film's vibrations or edges. To see whether the glass itself had relaxed, each full shell's form was undone, with any missing O put back in the best of up to 25 holes. A form one hop away wasn't, and may include such a gain. It's the end of one of the lowest few hops, and others may end lower. A metal counts as bonded to O and to H within 2.65 and 2.45 Å for In, 2.75 and 2.45 Å for Hf and 2.5 and 2.25 Å for Zn. A bond to O is broken or made if it passes that by 0.15 Å on both sides. Coordinates are in Å from the O, the vacant site, the H or the middle of two H.", "film's_making": "The film is modelled by 6 cubic and periodic cells of 145 atoms, with no surface and no hydrogen of their own. They're fully oxidised (In at +3, Hf at +4, Zn at +2), so no cation dopes them, and they have no carriers. A learned potential cooled each from a melt, at 30 K/ps from 1,900 to 700 K, at no pressure. Its cations began mixed at random, and cells so small can't show whether they would separate. 1 more of this film's cells was dropped for beginning to crystallise. r²SCAN relaxed the cells to zero pressure, though a cube keeps a shear stress, mostly of 1 to 2 GPa, and aged them: it put a vacancy (neutral, and +2) or a proton at each O, or a hydride beside each metal atom, relaxed, undid that and relaxed again, and kept forms that were over 0.04 eV lower with no O–O or metal–metal bond. A wider search can still find lower ones. A sputtered or ALD film isn't made so, and its structure may differ.", "known_errors": "A random sample of defects was repeated, across some tens of amorphous oxides of In or Sn with various other cations. At the same structures, 34 r²SCAN levels differed in VASP by 0.03 eV, and 70 formation energies by 0.05 (root mean squares; 2 and 4% of the gap). From each method's conduction edge, 136 levels lay on average 0.53 eV higher in r²SCAN than in the RPA with G₀W₀'s edge, and 0.38 higher in HSE06 (20 and 14% of G₀W₀'s gap). DD-PBE0's and HISS's differed from the RPA's by 2 and 4% of it (root mean squares), though their gaps are 19 and 23% wider. None of those was a one-electron level, or that of a hydroxyl's own search. The following tests are of the same methods in amorphous In–Ga–Zn oxides, and not in this film. At 34 sites r²SCAN's search was repeated with twice the effort and another seed. Of their 60 forms, 49 kept their energy within 0.05 eV. Seven came out lower, by up to 0.4 eV (about 30% of r²SCAN's gap), and four higher, by up to 0.75. Forms in five compositions were relaxed again in cells eight times as large, in r²SCAN at the lower cutoff and with no new search. Some bare vacancies then gave their electrons to the band, and fell by 0.4 to 1.5 eV (30% of r²SCAN's gap or more), so the small cell can hold forms that a film wouldn't. They were all three neutral ones whose filled level lay within 0.3 eV of the conduction edge, three of 13 from there to 0.7, and seven of nine at +1 within 0.6, but none of 13 deeper forms. With electrons kept at the defect, 39 levels moved by 0.05 eV (root mean square; 4% of that gap), and 81 formation energies by 0.06, but 20 others, in which more than five atoms move over 0.5 Å, by 0.18 (15%). Where the ionised vacancy barely stays at its site, how far it settles depends on the search. ", "lab_check": "Nothing that this method gives for defects in this film has been checked against measurements. Against six measured amorphous oxides with Sn or Mg, HSE06's gaps were on average 31% too narrow, and HISS's and DD-PBE0's 12 and 15% off (root mean squares). What follows is of the same method in oxides of In, Ga and Zn alone. We found no measured thermodynamic level or formation energy of this defect in an amorphous film, so those and their trends with composition are unchecked. In crystalline ZnO, each method makes the vacancy deep, with no stable +1 charge, as is observed. Its filled level's depth there was 32% (1.0 eV) less than its absorption peak's energy in HSE06, which misses our bar of 0.8 eV, and 9 to 11% less in DD-PBE0 and HISS. With no bar set, 53 neutral vacancies' filled levels in amorphous InGaZnO₄ were compared with the mean optical depths of states in two sorts of transistor, which were put down to vacancies only by comparison with DFT. On average HSE06's were 17 and 31% too shallow, DD-PBE0's 36 and 13% too deep, and HISS's within 15%. HSE06's gap of amorphous InGaZnO₄ is 21% under measured ones, and DD-PBE0's and HISS's are 8 to 9% over.", "cell": {"atoms": "In30 Hf10 Zn20 O85", "side_Å": 12.21, "film's_density_g/cm³": 7.16}, "site": "cell 5, site 122 (In2Hf2), an O that was chosen at random, apart from its cell's others", "that_O_in_the_perfect_film": {"its_metals_(and_how_many_O_each_has)": "Hf at 2.11 Å (6 O), Hf at 2.12 Å (6 O), In at 2.17 Å (6 O), In at 2.47 Å (7 O)", "Bader_charge_e": -1.37, "electron's_potential_energy_over_the_mean_at_O_eV": 0.22, "atoms_within_3.5_Å_xyz": "O 0.00 0.00 0.00; Hf 1.57 -0.72 1.22; Hf -0.06 0.38 -2.08; In -2.06 -0.58 0.38; In -0.17 2.41 0.55; O 1.87 1.37 1.10; O -2.14 1.62 0.50; O 0.44 -1.75 -2.06; O -2.15 -0.16 -1.76; O 0.83 -2.62 0.87; O 1.73 1.30 -2.06; O -0.75 2.30 -1.76; O -1.59 -0.96 2.48; O 3.01 -0.75 -0.24; O -1.84 -2.72 0.48; O 1.14 -0.29 3.18; Zn 2.36 -1.92 -1.67"}, "cell's_gap_eV": {"r²SCAN": 1.5, "HSE06": 2.53, "DD-PBE0": 3.25, "HISS": 3.4, "HSE06, relaxed": 2.57}, "calculated_static_permittivity_in_the_correction": 17.2, "charges": [{"charge": "+2", "starting_structures": "29, of which 15 went to another place or bonding", "has_settled_at_another_O_site": {"its_metals_(and_how_many_O_each_has)": "Zn at 1.92 Å (6 O), In at 2.02 Å (6 O), In at 2.03 Å (6 O)", "Bader_charge_e": -1.27, "electron's_potential_energy_over_the_mean_at_O_eV": 0.68}, "from_the_chosen_site_Å": 5.41, "film's_change": {"furthest_move": "O by 2.57 Å", "move_over_0.5_Å": "2 O", "bonds_broken": "3 In–O and 3 Zn–O", "bonds_made": "2 In–O and 2 Hf–O"}, "atoms_within_3.5_Å_xyz": "Zn 1.99 -0.15 0.48; In -0.60 1.93 -0.64; In -1.03 -1.92 0.41; O 1.05 -1.99 0.05; O 1.50 1.83 0.20; O -1.27 1.68 1.38; Zn 0.55 1.66 2.01; O -1.82 0.85 -1.89; O -0.62 -1.33 2.43; O -1.24 -1.81 -1.81; O 2.34 -0.41 -1.59; O 1.69 0.18 2.54; O -2.91 -0.80 0.63; O 0.46 2.40 -2.36; Hf 1.57 -2.41 -1.98", "formation_energy_eV": {"r²SCAN": 2.92, "HSE06": 3.06, "DD-PBE0": 3.72, "HISS": 4.09, "HSE06, relaxed": 3.12}, "of_which_the_images'_correction_in_r²SCAN_eV": 0.37, "a_lower_form_one_hop_away": {"hop": "the vacancy moves", "barrier_in_r²SCAN_eV": 0.35, "formation_energy_eV": {"r²SCAN": 2.48, "HSE06": 2.57, "DD-PBE0": 3.23, "HISS": 3.5, "HSE06, relaxed": 2.64}}, "formation_energy_at_the_chosen_site,_before_it_settles_eV": {"r²SCAN": 3.78, "HSE06": 3.87, "DD-PBE0": 4.54, "HISS": 4.92}}, {"charge": "+1", "starting_structures": "4, of which 4 gave electrons to the conduction band", "no_form": "r²SCAN found none here, and the hybrids weren't tried."}, {"charge": "0", "starting_structures": "74, of which 50 gave electrons to the conduction band, 7 trapped their charge elsewhere in the film and 6 went to another place or bonding", "trapped_electrons": {"of_the_highest_filled_level": "In with 4 O has 23% (and gains 0.69 e), In with 5 O has 12% (and gains 0.28 e)", "closest_of_those_metals": "In–In at 3.24 Å, against 4.20 in the perfect film"}, "film's_change": {"furthest_move": "Zn by 1.14 Å", "move_over_0.5_Å": "1 Zn, 1 In and 2 O", "bonds_broken": "4 In–O and 2 Zn–O", "bonds_made": "2 Zn–O"}, "atoms_within_3.5_Å_xyz": "O 1.36 1.11 0.65; In -2.21 -0.75 0.36; Hf 1.79 -0.72 1.37; Hf -0.02 0.58 -2.37; O 0.78 -1.19 -2.05; O 0.73 -2.26 0.79; O -1.93 -0.11 -1.66; O -2.03 1.45 0.55; In -0.25 2.54 0.54; O -1.54 -0.89 2.41; O -0.76 2.40 -1.69; O 3.15 -0.74 -0.14; O 1.78 1.50 -2.26; Zn 1.62 -2.69 -1.23; O 1.23 -0.21 3.25; In 3.15 1.36 -0.67", "trapped_electrons'_Kohn–Sham_level_eV": {"r²SCAN": -0.28, "HSE06": -0.71, "DD-PBE0": -1.36, "HISS": -1.03}, "formation_energy_eV": {"r²SCAN": 4.73, "HSE06": 4.45, "DD-PBE0": 4.5, "HISS": 4.96}}], "level_(+2/0)_from_the_conduction_edge_eV": {"r²SCAN": 0.9, "HSE06": 0.69, "DD-PBE0": 0.39, "HISS": 0.44}, "that_level_with_the_lower_forms_one_hop_away_eV": {"r²SCAN": 1.13, "HSE06": 0.94, "DD-PBE0": 0.63, "HISS": 0.73}, "stable_charge_at_the_conduction_edge,_before_any_hop": {"r²SCAN": "+2", "HSE06": "+2", "DD-PBE0": "+2", "HISS": "+2"}, "those_methods_agree_on_it": true, "levels_with_every_charge_at_the_chosen_site_eV": {"(+2/0)": {"r²SCAN": 0.48, "HSE06": 0.29, "DD-PBE0": -0.02, "HISS": 0.02}}, "notes": ["At charge 0, in r²SCAN, the highest filled level lies over the conduction edge or within 0.3 eV of it, so in a larger cell the band may take its electrons.", "At charge 0, relaxing in HSE06 led to another structure, with a move of 1.4 Å, so that has no value.", "At charge 0, r²SCAN's search found a way under 0.2 eV high on which it gives electrons to the conduction band.", "At charge 0, a start whose charge was trapped further off, and so doesn't count as this defect's, lay 0.6 eV lower in the search.", "At charge 0, the first starts gave no form, so further ones moved metals or an O by 1 to 3 Å, and how fast this one arises is unknown.", "At charge 0, a start in which the vacancy went to another site lay 1.0 eV lower in the search."], "note_on_the_runs": "A run of rough relaxations has up to four, with the time of all and the steps of the longest.", "run_times": ["rough r²SCAN relaxations of a search, in our DFT code, 48 runs (144 to 145 atoms): 74 to 2,832 s each on 4 vCPUs (AMD EPYC, Intel Xeon).", "relaxations with a learned potential, and not DFT, 2 runs (144 atoms): 8 to 11 s each on one shared H100.", "r²SCAN relaxation and single point, in our DFT code, 4 runs (144 to 145 atoms): 211 to 662 s each on 8 vCPUs (AMD EPYC, Intel Xeon).", "single points in HSE06, DD-PBE0, HISS, with the search for lower states, in our DFT code, 4 runs (144 to 145 atoms): 43 to 55 s each on one H100.", "HSE06 relaxation and single point, in our DFT code, 4 runs (144 to 145 atoms): 22 to 33 s each on one H100.", "the molecule O₂ in each method, in our DFT code (2 atoms): 559 s on 8 vCPUs (Intel Xeon).", "r²SCAN force constants by finite differences, in our DFT code (145 atoms): 545 s on 8 vCPUs (Intel Xeon).", "single points in r²SCAN, HSE06, DD-PBE0, HISS, with the search for lower states, in our DFT code (145 atoms): 112 s on one H100.", "single points in HSE06, with the search for lower states, in our DFT code (145 atoms): 43 s on one H100."]}